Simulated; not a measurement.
{"what": "The passage of one HCl molecule from the gas through monolayer 1H-MoS₂ with a hole of one ring (three Mo and three S columns).", "series": ["Gases through monolayer 1H-MoS₂ with a hole of one ring (three Mo and three S columns) (the gas changes)", "HCl through openings in monolayer 1H-MoS₂ (the opening changes)", "HCl through sheets with a hole of one ring (three metal and three chalcogen columns) (the sheet changes)"], "method": "Plane-wave PAW DFT in VASP 6.6.1, with Gaussian smearing of 0.01 eV, and a correction of the energy for the cell's dipole. Structures, and every value that names no other method, are from r²SCAN+rVV10 on Γ alone, at its own lattice constant. Structures, paths and vibrations are on quicker settings (450 eV, coarser grids and softer datasets), and the values under energies are single points at 500 eV. At each minimum and top the next lower total moment was tried too. So was the next higher, if the free guest and the empty sheet have that much, if moments were opposed, or if the gap for turning a spin was under 1.2 eV. Where a low-lying state had two or more unpaired electrons on separate atoms, one start with those opposed was tried as well. The values of HSE06+D3(BJ), rev-vdW-DF2, RPBE+D3(0) are single points at those structures, from r²SCAN+rVV10's lowest spin state and any of another total within 0.4 eV, and not their own minima or saddles. D3 is added by the library dftd3, with no three-body term. Each value under energies includes the change that r²SCAN+rVV10 gave on a shifted 2×2 k-mesh. The periodic cell is neutral, with one guest, and the sheet free-standing, with no substrate or field. Spin is collinear, with no spin–orbit coupling. Energies are static, with no zero-point or thermal terms, except where they say so.", "search": "The learned potential PET-MAD-S 1.6 proposed the structures. It relaxed the gas from 36 random places and turns within the sheet, each at a fixed height and within 3.9 Å of the defect's middle, and from ten above it. From 0 of the lowest of those in which the gas and the sheet stayed whole, it pulled the gas out to both sides, which gave no whole way through. For its well, r²SCAN+rVV10 also relaxed the gas from just over that middle, in two turns. Minima were relaxed in r²SCAN+rVV10 with every atom free and the cell fixed. No way was tried on which the gas comes out in pieces or changes atoms with the sheet, and reactions weren't searched for, so a lower route or minimum may exist.", "lab_check": "This kind missed four of its five marks against measurements, in r²SCAN+rVV10, one of them only for want of two rates. The barriers out of bilayer silica's cage for Ar, Kr and Xe are 1% under, 11% over and 22% over those that we infer from release temperatures on Ru (Zhong et al., Adv. Funct. Mater. 29, 1806583), so their rise from Ar to Xe is 57% too steep. Ten wells on graphene are 19% deeper in all than values scaled from graphite's, and neon's twice as deep. Three wells' heights are within 4%. Of twelve measured limits on rates through perfect sheets, ten are met, and for two we have no rate. We found no measured barrier for a known vacancy, boundary or hole, so those are unchecked.", "known_errors": "The search can miss a lower path or minimum. Eight random cases were searched again, harder and from another seed: seven gave the same within 2 meV, and one a top 16% higher. In cells 1.8 times as large, three cases on graphene and h-BN had tops and wells within 7%. The other functionals are at the main one's lattice constant, so part of their spread is strain. In graphene and h-BN, RPBE gains about 0.8 eV for each Å by which the sheet's bonds lengthen in all, which can be most of a low barrier, and rev-vdW-DF2 a third of that. On the chalcogenides that turns the relaxations' noise into up to 0.01 eV, or all of helium's well. ", "definitions": "Energies count from the free, relaxed gas and the empty sheet, unless they say otherwise. The path runs from above the sheet to below it. A height is that of the gas's centre of mass over the sheet's middle plane, as that lies about the opening. A well is a minimum in which the gas is whole, and none of its atoms lies within 1.2 times their covalent radii's sum of one of the sheet's. A minimum that fails that test counts as bonded, but for a noble gas's. The energy that is simply called the well's is that of the lowest before the path's first hump, or where the faces are alike, of any deeper one after its last, whose mirror image would come first. One within the opening is any between the first and last humps, and can lie outside the sheet. The contacts are the shortest, and the tightest for the atoms' covalent radii, and needn't be whole shells. An element's widening is the mean move, away from the gas and within the sheet's plane, of its atom that is nearest to the gas and any up to 0.3 Å further. A tilt is the angle of the line from its Cl to its H from the upward normal.", "empty_sheet": {"cell": "Mo24S48", "lattice_constant_A": 3.176, "faces_are_alike": true, "widest_straight_channel_radius_to_the_nuclei_A": 3.45, "cell_moment_muB": 0, "largest_opposed_moments_in_the_atoms'_spheres_muB": {"HSE06+D3(BJ)": [0.58, -0.56]}, "gap_between_the_cells_levels_at_Γ_eV": {"HSE06+D3(BJ)": 0.88}, "about": "This is the lowest form that was found from starts near the plain cut. One whose atoms have hopped to other sites could be lower.", "largest_move_as_the_opening_relaxed_A": 0.22}, "free_gas": {"bonds_A": ["Cl–H 1.276"], "moment_muB": 0}, "outcome": "There is no barrier to give, as the learned potential found no way on which the gas came through whole and left the sheet's atoms in their places. DFT didn't test that. The search met a minimum in which the gas has broken, 2.40 eV under the free gas in r²SCAN+rVV10, which includes any change in the sheet's own form. The barrier to that wasn't calculated.", "energies": {"bonded_minimum_over_the_free_gas_eV": {"r²SCAN+rVV10": -2.4, "HSE06+D3(BJ)": -2.83, "rev-vdW-DF2": -2.04, "RPBE+D3(0)": -1.91}}, "bonded_minimum": {"height_A": 0.31, "from_the_axis_A": 1.29, "tilt_degrees": 63, "own_bonds_A": ["Cl–H 2.369"], "closest_contacts_A": ["Cl to Mo 2.32", "H to S 1.35"], "bader_charge_e": -0.53, "largest_move_of_a_sheet_atom_A": 0.41, "cell_moment_muB": {"r²SCAN+rVV10": 2.0, "HSE06+D3(BJ)": 2.0, "rev-vdW-DF2": 0.0, "RPBE+D3(0)": 2.0}, "largest_opposed_moments_in_the_atoms'_spheres_muB": {"HSE06+D3(BJ)": [1.67, -0.28]}, "gap_between_the_cells_levels_at_Γ_eV": {"r²SCAN+rVV10": 0.34, "HSE06+D3(BJ)": 0.84}}, "structures": {"about": "Cartesian positions in Å, from r²SCAN+rVV10, of the guest and then of 24 of the sheet's atoms about its way.", "cell": [[14.29, 8.25, 0.0], [-14.29, 8.25, 0.0], [0.0, 0.0, 17.0]], "empty": ["Mo 4.66 -0.90 0.00", "Mo 3.16 1.83 0.00", "S 4.70 0.93 1.55", "S 4.70 0.93 -1.55", "S -3.15 3.60 1.56", "S -3.15 3.60 -1.55", "Mo -1.55 4.48 0.00", "S 0.00 3.46 1.52", "S 0.00 3.45 -1.51", "Mo 1.55 4.48 0.00", "S 3.15 3.60 1.56", "S 3.15 3.61 -1.56", "S -1.55 -4.53 1.56", "Mo 0.00 -3.66 0.00", "S 1.55 -4.53 1.55", "S 1.55 -4.53 -1.56", "Mo 3.10 -3.58 0.00", "S 2.99 -1.72 1.51", "S 3.00 -1.72 -1.52", "S -2.99 -1.72 1.51", "S -2.99 -1.72 -1.51", "S -4.70 0.93 1.55", "S -4.70 0.93 -1.55", "Mo -3.16 1.83 0.00"], "bonded_minimum": ["Cl 1.08 0.69 0.30", "H -0.03 2.47 1.39", "Mo 4.69 -0.96 0.01", "Mo 3.09 1.82 0.04", "S 4.67 0.91 1.55", "S 4.64 0.92 -1.52", "S -3.16 3.65 1.56", "S -3.14 3.70 -1.60", "Mo -1.59 4.61 0.03", "S -0.02 3.77 1.78", "S -0.06 3.44 -1.27", "Mo 1.58 4.55 0.06", "S 3.17 3.61 1.57", "S 3.12 3.59 -1.53", "S -1.55 -4.54 1.55", "Mo -0.01 -3.68 -0.01", "S 1.55 -4.55 1.55", "S 1.55 -4.55 -1.56", "Mo 3.14 -3.64 0.00", "S 3.13 -1.85 1.55", "S 3.07 -1.80 -1.50", "S -3.01 -1.74 1.46", "S -3.04 -1.78 -1.56", "S -4.70 0.89 1.52", "S -4.72 0.88 -1.64", "Mo -3.27 1.91 -0.07"]}, "run_times": ["r²SCAN+rVV10 relaxations of the perfect sheet's unit in VASP, at eight lattice constants (3 atoms): 1,317 s on 8 vCPUs (AMD EPYC).", "starting structures, relaxed by the learned potential PET-MAD-S 1.6, 2 runs (72 atoms): 32 to 167 s each on 4 vCPUs (AMD EPYC, Intel Xeon).", "r²SCAN+rVV10 relaxation in VASP, with any trials of other spin states, 8 runs (72 to 74 atoms): 2,685 to 19,809 s each on 32 vCPUs (AMD EPYC, Intel Xeon).", "r²SCAN+rVV10 relaxation in VASP, with any trials of other spin states (2 atoms): 515 s on 8 vCPUs (AMD EPYC).", "a search for resting places and paths, by the learned potential PET-MAD-S 1.6 (74 atoms): 296 s on 8 vCPUs (AMD EPYC).", "single points in VASP, with any trials of other spin states, by r²SCAN+rVV10, rev-vdW-DF2, RPBE+D3(0), 2 runs (72 to 74 atoms): 18,210 to 19,402 s each on 16 vCPUs (AMD EPYC, Intel Xeon).", "single points in VASP, with any trials of other spin states, by r²SCAN+rVV10, HSE06+D3(BJ), 2 runs (72 to 74 atoms): 17,677 to 26,850 s each on 32 vCPUs (AMD EPYC, Intel Xeon).", "the guest's vibrations by finite differences, in r²SCAN+rVV10, in VASP (2 atoms): 434 s on 8 vCPUs (AMD EPYC).", "single points in VASP, with any trials of other spin states, by r²SCAN+rVV10, rev-vdW-DF2, RPBE+D3(0) (2 atoms): 319 s on 8 vCPUs (Intel Xeon).", "single points in VASP, with any trials of other spin states, by r²SCAN+rVV10, HSE06+D3(BJ) (2 atoms): 195 s on 8 vCPUs (AMD EPYC).", "single points in VASP, with any trials of other spin states, by r²SCAN+rVV10 (2 atoms): 54 s on 8 vCPUs (AMD EPYC)."]}